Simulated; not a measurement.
{"formula": "Sm2O2Se", "space_group": "P-3m1", "property": "Seebeck coefficient against doping and temperature", "of": {"carriers": "electrons"}, "method": {"name": "Boltzmann equation at a constant relaxation time, on r²SCAN's bands with spin–orbit coupling", "program": "VASP 6.6.1 and BoltzTraP2 26.3.1", "known_error": "In our only tests with gaps over 1 eV in r²SCAN, on three oxides and TiCoSb, whose gaps reach 2.2 eV, it fell short of all 14 measured coefficients, typically by a third."}, "notes": ["The bands are VASP's, with its own PAW files, since our DFT code can't give spin–orbit coupling with the PAW files that we made to hold 4f in the core. So their gap without the coupling can differ from the ground state's.", "BoltzTraP2 interpolated the bands from 153 k-points that symmetry leaves distinct, and misses further points near the edges by about 1 meV.", "Each mass is that of one parabolic band with as many electrons and the same conductivity or Seebeck coefficient.", "The values without an axis are for grains of all orientations side by side.", "While one sign of carrier conducts, the coefficient depends on how the relaxation time changes with energy, and not on its length. The second set of values has scattering in proportion to the density of states, which in doped crystals missed measurements by more, nearly always falling short, and sometimes had the wrong sign.", "The highest power factor is sought among the dopings of 10¹⁷ to 10²¹ per cm³ that give the coefficient the carriers' own sign, and leave the Fermi level within 0.5 eV of the gap.", "Doping only moves the Fermi level in the static crystal's bands, which is crude at 10²¹ per cm³. Phonon drag and polarons are left out, and whether the crystal can be so doped or so heated isn't calculated.", "The remaining notes are on the crystal's structure and ground state.", "Sm is calculated as trivalent, with its 4f electrons held in the core, so their moment and levels are left out. Its PAW file is pslibrary's, regenerated with an added f projector that was set by agreement with VASP.", "Sm's empty 4f level may really lie below the conduction band, and narrow the gap.", "The gap in r²SCAN is usually too narrow, unless a real 4f level lies inside it."], "caution": "The crystal's structure or ground state is in some doubt; see the notes after the results.", "structure": {"cell": {"a": 3.935, "c": 6.943}, "sites": [["Sm", "2d", "1/3", "2/3", 0.2895], ["O", "2d", "1/3", "2/3", 0.6254], ["Se", "1a", 0, 0, 0]], "relaxed_in": "r²SCAN", "starting_structure": "a measured one from the Crystallography Open Database"}, "values": {"net_doping_per_cm3": [1e+18, 1e+19, 1e+20, 1e+21], "seebeck_coefficient_microvolt_per_K": {"300 K": [-490, -295, -121, -31], "600 K": [-581, -384, -196, -63], "900 K": [-637, -439, -247, -94]}, "seebeck_coefficient_with_scattering_by_density_of_states_microvolt_per_K": {"300 K": [-439, -246, -85, -9], "600 K": [-529, -332, -148, -20], "900 K": [-579, -382, -190, -35]}, "seebeck_coefficient_by_axis_microvolt_per_K": {"a": {"300 K": [-490, -294, -121, -31], "600 K": [-581, -384, -195, -62], "900 K": [-636, -438, -245, -92]}, "c": {"300 K": [-491, -295, -122, -33], "600 K": [-583, -386, -198, -66], "900 K": [-640, -442, -250, -99]}}, "conductivity_over_relaxation_time_1e18_per_ohm_m_s": {"300 K": [0.045, 0.45, 4.4, 36], "600 K": [0.043, 0.43, 4.2, 35], "900 K": [0.04, 0.4, 4.0, 33]}, "conductivity_over_relaxation_time_by_axis_1e18_per_ohm_m_s": {"a": {"300 K": [0.05, 0.5, 4.9, 39], "600 K": [0.048, 0.48, 4.6, 38], "900 K": [0.045, 0.45, 4.4, 36]}, "c": {"300 K": [0.035, 0.35, 3.4, 29], "600 K": [0.034, 0.33, 3.3, 28], "900 K": [0.032, 0.32, 3.1, 27]}}, "fermi_level_above_the_conduction_band_bottom_eV": {"300 K": [-0.08, -0.02, 0.07, 0.33], "600 K": [-0.22, -0.1, 0.04, 0.32], "900 K": [-0.38, -0.2, -0.01, 0.3]}, "conductivity_mass_in_electron_masses": {"300 K": [0.62, 0.63, 0.64, 0.79], "600 K": [0.66, 0.66, 0.67, 0.81], "900 K": [0.7, 0.7, 0.71, 0.85]}, "seebeck_mass_in_electron_masses": {"300 K": [0.97, 0.98, 0.98, 1.0], "600 K": [0.99, 0.99, 1.0, 1.1], "900 K": [1.0, 1.0, 1.0, 1.1]}, "highest_power_factor_over_relaxation_time_1e10_W_per_m_K2_s": {"300 K": 6.5, "600 K": 18, "900 K": 31}, "doping_at_that_power_factor_per_cm3": {"300 K": 8e+19, "600 K": 2e+20, "900 K": 4e+20}, "seebeck_coefficient_at_that_power_factor_microvolt_per_K": {"300 K": -134, "600 K": -139, "900 K": -138}, "gap_of_these_bands_eV": 2.34}, "ground_state": {"method": "r²SCAN", "program": "our DFT code", "energy_above_hull_meV_per_atom": 0, "magnetic_order_without_4f_moments": "none"}, "notes_on_the_results": {"notes": ["The bands have a gap of 2.34 eV, against a gap of 2.49 eV without spin–orbit coupling. The 4f electrons of Sm are held in the core. That leaves out their moments, which would scatter the carriers, and their levels, which may lie in the gap and trap them.", "Within 0.3 eV of their bottom, the conduction bands have minima at K (2 valleys). Valleys with a barrier of under 15 meV between them count as one.", "The remaining notes are on the crystal's structure and ground state.", "Learned potentials relaxed some other structures of this formula and put them higher, and DFT didn't calculate them, so one may still be lower."]}, "run_times": {"this_property": ["VASP, r²SCAN single point, 2 runs (5 atoms): 21 s (75 k-points, light settings) and 35 s (243 k-points) on 4 vCPUs.", "VASP, r²SCAN single point with band energies (5 atoms, 144 k-points, bands at 89 k-points): 61 s on 4 vCPUs (Intel Xeon).", "VASP, r²SCAN+SOC single point with band energies, 3 runs (5 atoms, 144 k-points): from 3.5 min (bands at 54 k-points) to 5.8 min (bands at 47 k-points) on 16 vCPUs (AMD EPYC), summing to 13 min.", "BoltzTraP2, band interpolation and Boltzmann transport (5 atoms, 4 bands, 153 irreducible k-points): 8 s on 4 vCPUs (AMD EPYC).", "BoltzTraP2, band interpolation and search for valleys (5 atoms, 4 bands, 153 irreducible k-points): 4 s on 4 vCPUs (AMD EPYC).", "Together these used 3.6 vCPU-hours."]}}